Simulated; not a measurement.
{"formula": "C8H18BBr2NO2", "space_group": "P-1", "property": "Bader charges", "method": {"name": "r²SCAN+rVV10, with Bader's analysis of the density", "program": "our DFT code", "known_error": "In our tests on over 100 crystals, our DFT code's and VASP's mean charges of an element differed by 0.01 e in the median, and by about 0.3 e at most, in perchlorates, where our DFT code's match a calculation with all the electrons."}, "notes": ["Sites are numbered by element in the order of the structure's list, and are given only where an element's atoms differ by 0.05 e or more.", "A Bader charge is not an oxidation state: in a salt it's usually smaller, and in an alloy it also counts how the atoms share the space.", "Our own script averages the atoms' charges, and gives any maximum of the density on a bond between two like atoms of a non-metal or metalloid to those atoms.", "The remaining notes are on the crystal's structure and ground state.", "In a crystal of molecules, the gap in r²SCAN+rVV10 was typically 35 to 45% narrower than by G₀W₀ in our tests."], "structure": {"cell": {"a": 6.763, "b": 9.392, "c": 10.38, "alpha": 103.44, "beta": 101.34, "gamma": 99.28}, "sites": [["C", "2i", 0.0787, 0.1123, 0.3834], ["C", "2i", 0.0566, 0.6991, 0.7293], ["C", "2i", 0.1188, 0.2199, 0.2974], ["C", "2i", 0.2635, 0.0464, 0.7], ["C", "2i", 0.2473, 0.6202, 0.0916], ["C", "2i", 0.2787, 0.8876, 0.1388], ["C", "2i", 0.3248, 0.331, 0.3656], ["C", "2i", 0.3269, 0.7711, 0.3256], ["H", "2i", -0.017, 0.8384, 0.5312], ["H", "2i", 0.0232, 0.6243, 0.7924], ["H", "2i", 0.0749, 0.6308, 0.6331], ["H", "2i", 0.0851, 0.6136, 0.0923], ["H", "2i", 0.1304, 0.1521, 0.1989], ["H", "2i", 0.1161, 0.8697, 0.1399], ["H", "2i", 0.1616, 0.7598, 0.3163], ["H", "2i", 0.2047, 0.7764, 0.7813], ["H", "2i", 0.2198, 0.0774, 0.4222], ["H", "2i", 0.3207, 0.4006, 0.465], ["H", "2i", 0.2695, 0.6151, -0.0101], ["H", "2i", 0.2964, 0.8806, 0.0359], ["H", "2i", 0.3023, 0.5293, 0.1256], ["H", "2i", 0.3596, 0.405, 0.3022], ["H", "2i", 0.3628, 0.9957, 0.2073], ["H", "2i", 0.3784, 0.6783, 0.3581], ["H", "2i", 0.4109, 0.877, 0.3974], ["H", "2i", 0.4522, 0.2734, 0.3809], ["B", "2i", 0.3915, 0.2063, 0.8052], ["O", "2i", 0.0624, 0.026, 0.6998], ["O", "2i", 0.3328, 0.954, 0.6289], ["N", "2i", 0.3664, 0.7671, 0.1874], ["Br", "2i", 0.2778, 0.3742, 0.7442], ["Br", "2i", 0.346, 0.2098, 0.9945]], "relaxed_in": "r²SCAN+rVV10", "starting_structure": "a measured one from the Crystallography Open Database"}, "values": {"mean_charges_e": {"C": 0.27, "H": 0.05, "B": 1.87, "O": -1.2, "N": -1.3, "Br": -0.59}, "charges_of_unlike_sites_e": {"C1": 0.41, "C2": -0.02, "C3": 0.08, "C4": 1.05, "C5": 0.24, "C6": 0.22, "C7": -0.03, "C8": 0.22, "H1": 0.07, "H2": -0.01, "H3": 0.0, "H4": 0.05, "H5": 0.0, "H6": 0.08, "H7": 0.07, "H8": 0.01, "H9": 0.04, "H10": 0.01, "H11": 0.08, "H12": 0.07, "H13": 0.07, "H14": 0.01, "H15": 0.08, "H16": 0.06, "H17": 0.1, "H18": 0.02, "O1": -1.16, "O2": -1.24}, "mean_basin_volumes_Å3": {"C": 8.6, "H": 6.5, "B": 2.9, "O": 14.9, "N": 8.3, "Br": 36.8}}, "ground_state": {"method": "r²SCAN+rVV10", "program": "our DFT code", "energy_above_hull_meV_per_atom": 169, "magnetic_order": "none"}, "notes_on_the_results": {"notes": ["The basins leave out 2% of the cell, where the density is under 0.001 electrons per bohr³.", "The remaining notes are on the crystal's structure and ground state.", "Its volume ends 7% smaller than in the measured structure from which it began. The calculation leaves out thermal and zero-point expansion."]}, "run_times": {"this_property": ["Our DFT code, r²SCAN+rVV10 single point with Bader charges (64 atoms, 72 k-points): 37 s on 16 vCPUs (AMD EPYC)."]}}